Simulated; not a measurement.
{"formula": "CsK2CeBr6", "space_group": "P2_1/c", "property": "magnetic ordering temperature, exchange couplings and magnons", "method": {"name": "r²SCAN+U (U = 1 eV on Ce) fit to collinear orders' energies, with a classical Monte Carlo", "program": "The DFT code and UppASD 6.0.2", "known_error": "Our tests had too few crystals with such spins to give its error."}, "notes": ["These values belong to the calculated collinear order, which may well not be the real one, and another order would have others.", "The couplings are from the energies of collinear orders, with the relaxed crystal held. 13 runs were made, in cells of up to 40 atoms. The k-meshes have 8 to 12 points.", "The remaining notes are on the crystal's structure and ground state.", "In our tests on UO₂, CeO₂ and CeF₃, the gap in r²SCAN+U was about 1 to 3 eV too narrow (against the measured gaps in Chen and Kaltsoyannis, J. Phys. Chem. C 126, 11426, 2022; Lukens et al., Chemical Science, 2023; and Itoh et al., Journal of Luminescence, 2009).", "r²SCAN+U can choose the wrong magnetic order, or give one to a crystal that really has none."], "caution": "Some of these results are doubtful; see the notes after them.", "values": {"curie_temperature_K": null}, "structure": {"cell": {"a": 8.012, "b": 8.935, "c": 14.421, "beta": 126.52}, "sites": [["Cs", "2a", 0, 0, 0], ["K", "4e", 0.237, 0.0569, 0.7207], ["Ce", "2d", 0.5, 0, 0.5], ["Br", "4e", 0.1341, 0.1136, 0.2807], ["Br", "4e", 0.2251, 0.6575, 0.0342], ["Br", "4e", 0.4653, 0.2431, 0.1169]], "relaxed_in": "r²SCAN+U (U = 1 eV on Ce)", "starting_structure": "a calculated one from the Alexandria database"}, "ground_state": {"method": "r²SCAN+U", "program": "dft", "energy_above_hull_meV_per_atom": 35, "magnetic_order": "ferromagnetic", "kind_of_order_is_decided_in_this_method": false}, "notes_on_the_results": {"notes": ["The fit is too poor for any of the figures below to be given as a value. Such a misfit comes from couplings of more than two spins, from orbitals that are filled differently in different orders, or from longer couplings than could be fitted.", "They are fitted to E = −Σ J e·e over pairs of unit vectors, so a positive J favours parallel spins. There are 4 couplings, out to 8.9 Å, which take in those of longer bonds. Of the couplings, 2 are too small to tell from none, and taken as none. The fit misses the energies by 0.00 meV per spin, where those energies span 0.00 meV per spin. The spins are Ce 1.0 μB, by the orders' net moments. Spin–orbit coupling is left out, and the functional describes the f moments of Ce badly, so what follows may be far from the truth.", "No coupling reaches 0.01 meV, so its spins are as good as free, and there are no values.", "The remaining notes are on the crystal's structure and ground state.", "The crystal's relaxation moved far from the starting structure.", "The magnetic order is undecided, since the lowest states are too close to rank with confidence. The spins lie 8.0 Å or more apart and hardly couple, so they would be paramagnetic at all but the lowest temperatures."]}, "run_times": {"this_property": ["r²SCAN+U single point, 12 runs (spin-polarised): from 30 s (20 atoms, 12 k-points) to 2.2 min (40 atoms, 9 k-points) on 16 vCPUs, summing to 13 min.", "r²SCAN+U single point (20 atoms, 12 k-points, spin-polarised): 1.7 min on 4 vCPUs (Intel Xeon).", "Together these used 3.6 vCPU-hours."]}}